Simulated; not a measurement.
{"formula": "Ga4AlSb5", "space_group": "R3m", "property": "band gap under pressure", "method": {"name": "r²SCAN+rVV10, from cells of slightly less and more volume with the shape and atoms relaxed, at 0 K", "program": "dft", "known_error": "In our tests of r²SCAN on nine mostly stiff crystals without moments, the gap's dE/d ln V was on average 1.0 eV from the measured one and its dE/dP 7 meV per GPa, though a soft crystal's error per GPa can be many times that."}, "notes": ["The slopes leave out spin–orbit coupling, which can change them.", "The remaining notes are on the crystal's structure and ground state.", "Without spin–orbit coupling, a narrow gap in r²SCAN+rVV10 of a compound of Sb, Te, Hg or Tl can be too wide as well as too narrow.", "With spin–orbit coupling a gap in r²SCAN+rVV10 is usually too narrow, so it needn't be nearer the real one than the gap without."], "values": {"gap_slope_with_pressure_meV_per_GPa": 112, "gap_slope_with_log_volume_eV": -6.29, "least_direct_gap_slope_with_log_volume_eV": -6.29, "hydrostatic_bulk_modulus_GPa": 56.2}, "structure": {"cell": {"a": 4.324, "c": 52.97}, "sites": [["Ga", "3a", 0, 0, 0], ["Ga", "3a", 0, 0, 0.2004], ["Ga", "3a", 0, 0, 0.3998], ["Ga", "3a", 0, 0, 0.6002], ["Al", "3a", 0, 0, 0.8], ["Sb", "3a", 0, 0, 0.0499], ["Sb", "3a", 0, 0, 0.2503], ["Sb", "3a", 0, 0, 0.4498], ["Sb", "3a", 0, 0, 0.6501], ["Sb", "3a", 0, 0, 0.8504]], "relaxed_in": "r²SCAN+rVV10", "starting_structure": "a guess, made by putting other elements into another crystal's structure, and relaxing or resizing it with learned potentials"}, "ground_state": {"method": "r²SCAN+rVV10", "program": "dft", "energy_above_hull_meV_per_atom": 1, "band_gap_eV": 0.61, "band_gap_with_spin_orbit_eV": 0.4, "magnetic_order": "none"}, "notes_on_the_results": {"notes": ["With 2% less and more volume (steps of 0.02 in ln V), and the shape and atoms relaxed, the pressure changes by +1.18 and −1.07 GPa, which is a bulk modulus of 56.2 GPa. Each 1% of volume changes a by 0.34% and c by 0.33%.", "The r²SCAN+rVV10 gap changes by +124 meV when squeezed and by −128 meV when stretched, so dE/d ln V is −6.29 eV and dE/dP is 111.9 meV per GPa.", "The gap stays direct, so the least direct gap has nearly the same slope."]}, "run_times": {"this_property": ["r²SCAN+rVV10 relaxation in a fixed cell, 5 runs (10 atoms, 169 k-points): from 38 s (3 steps) to 54 s (4 steps) on 16 vCPUs (AMD EPYC), summing to 3.7 min.", "r²SCAN+rVV10 single point with band energies, 3 runs (10 atoms, 100 k-points, bands at 25 k-points): 39 to 43 s each on 4 vCPUs (AMD EPYC), summing to 2.0 min.", "Together these used 68 vCPU-minutes."]}}